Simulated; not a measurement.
{"formula": "AgMnTe2", "space_group": "P2_1/m", "property": "electric field gradients and quadrupole couplings", "method": {"name": "r²SCAN+rVV10", "program": "dft", "known_error": "In our tests on 74 crystals, none a known magnet or with a U, 83 quadrupole couplings lay typically 10% from the measured ones, but small ones can be far off, and in four salts with nearly degenerate d orbitals Fe's Mössbauer splittings were mostly 1.6 to 3 times too large."}, "notes": ["The gradients are for atoms at rest. Vzz is the tensor's principal value of largest size. A coupling is the size of eQVzz/h, for the isotope's tabulated quadrupole moment Q (Stone, IAEA, INDC(NDS)-0833, 2021). A site's number counts its element's sites in the structure's order.", "Spin–orbit coupling is left out, which can move the gradients at and beside Te. In our tests it moved some heavy elements' by next to nothing, and Bi's in Bi₂Se₃ by over half.", "The gradients are those of the magnetic state, whose order, uneven filling of the orbitals or slight distortion can give a site a gradient or an asymmetry that the structure's symmetry forbids. Where it makes a site's atoms differ, the largest is given. An NQR line leaves out the hyperfine field of that order, which would split it.", "The remaining notes are on the crystal's structure and ground state.", "r²SCAN+rVV10 can give a metal moments that are too large, or that the real one lacks, and can choose the wrong order."], "caution": "Some of these results are doubtful; see the notes after them.", "values": {"sites": {"Ag": {"Vzz_1e21_V_per_m2": -4.77, "asymmetry": 0.28}, "Mn": {"Vzz_1e21_V_per_m2": -0.57, "asymmetry": 0.85, "Vzz_axis": "at 70° to its shortest bond (to Te)", "isotope": "55Mn", "quadrupole_coupling_size_MHz": 4.54, "highest_NQR_line_MHz": 1.23}, "Te1": {"Vzz_1e21_V_per_m2": 4.27, "asymmetry": 0.41}, "Te2": {"Vzz_1e21_V_per_m2": -6.96, "asymmetry": 0.72}}}, "structure": {"cell": {"a": 7.028, "b": 4.182, "c": 7.347, "beta": 105.38}, "sites": [["Ag", "2e", 0.1364, 0.25, 0.0832], ["Mn", "2e", 0.2822, 0.25, 0.5044], ["Te", "2e", 0.5344, 0.25, 0.2653], ["Te", "2e", 0.9814, 0.25, 0.6966]], "relaxed_in": "r²SCAN+rVV10", "starting_structure": "a calculated one from the Alexandria database"}, "ground_state": {"method": "r²SCAN+rVV10", "program": "dft", "energy_above_hull_meV_per_atom": 49, "magnetic_order": "ferromagnetic", "kind_of_order_is_decided_in_this_method": false}, "notes_on_the_results": {"notes": ["By Löwdin's projections, Mn's d orbitals hold 5.42 electrons, and dxy + dx²−y² − (dxz + dyz)/2 − dz² is −0.01, with z along the axis of Vzz. These counts move charge from anions to cations, so they compare only between sites with like neighbours, and to about 0.03 electron. A positive imbalance makes Vzz more positive, but uneven p orbitals, which aren't counted, often outweigh it.", "At Ag, Te1 and Te2, a coarser mesh of k-points may change the gradient by up to a quarter, or by 0.04 × 10²¹ V/m² where it is small.", "Where the asymmetry is near 1, Vzz's sign and axis say little.", "The remaining notes are on the crystal's structure and ground state.", "The magnetic order is undecided, since the lowest states are too close to rank with confidence."]}, "run_times": {"this_property": ["r²SCAN+rVV10 single point with electric field gradients, 2 runs (8 atoms, spin-polarised): 71 s (864 k-points) and 2.3 min (1,800 k-points) on 16 vCPUs (AMD EPYC).", "r²SCAN+rVV10 single point (8 atoms, 448 k-points, spin-polarised): 65 s on 16 vCPUs (AMD EPYC).", "Together these used 74 vCPU-minutes."]}}